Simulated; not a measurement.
{"fragment": "Ir(MeCp)(cod)", "formula": "IrC14H19", "abbreviations": {"MeCp": "methylcyclopentadienyl, C6H7", "cod": "1,5-cyclooctadiene, C8H12"}, "face": "Ir(211)", "about": "Part of a network of reactions for the thermal atomic layer deposition of Ir on itself. The slab was cut from the crystal at rev-vdW-DF2's lattice (a = 3.859 Å), and is 8.5 Å thick, with its lowest 50% of atoms held. It has (111) terraces three atoms wide, between (100) steps. In rev-vdW-DF2's tests of this slab with Cl, CO and an adatom, a finer k-mesh than the energies' moved an energy of adsorption by up to 0.008 eV (0.4%), a wider cell (where the site was the same) by 0.009 eV (0.5%), and more held layers by 0.02 eV (1.2%), where the percentages are of those energies' mean size.", "method": "Plane-wave PAW DFT. rev-vdW-DF2 made the structures and vibrations, from starts that learned potentials proposed, and r²SCAN+rVV10, optB88-vdW and RPBE are single points on those structures. optB88-vdW is close kin to rev-vdW-DF2, so their agreement shows little, and RPBE has no dispersion, so it binds large fragments too weakly. A star marks what is adsorbed. Each fragment is alone in its cell on a clean face, where a film that grows is crowded and rough. Energies are electronic, with no zero-point energy unless they say so. The slab is Ir120, with its lowest 60 atoms held, in a cell of 1.82 nm² by 27.5 Å, with a dipole correction. Its k-mesh is 2×2 shifted for structures and 2×2 shifted for energies, which are extrapolated from a Gaussian smearing of 0.2 eV. Each energy had a search for lower electronic states. rev-vdW-DF2's also tested for a magnet, and the other methods have spin only where it found one. Free molecules and solids were relaxed in rev-vdW-DF2 too, in cells and meshes of their own, and each method has one cutoff for them and the slab. Atoms count as bonded within 1.22 times the sum of their covalent radii plus 0.1 Å, and hollows of different stacking aren't told apart. Wavenumbers are with the slab held still, so by the reduced mass the stretch of a bond to one of its atoms is too low, by up to about half where that atom is much the lighter.", "search": "The learned potential PET-MAD relaxed 112 starts, which were made by bringing the free molecule down onto the face, so a form that lies behind a barrier isn't among them. It then tried 96 changes to the lowest. Another learned potential relaxed 144 more starts. DFT relaxed 4 of the proposed structures.", "known_errors": ["Against 9 binding energies of H, O and small molecules on Ru, Rh and Ir, derived from measurements, the mean absolute error was 0.33 eV (29% of the mean size) in rev-vdW-DF2, 0.49 (43%) in r²SCAN+rVV10, 0.33 (29%) in optB88-vdW and 0.29 (25%) in RPBE. In rev-vdW-DF2, all of them were too strong. RPBE's error is mostly that of NH₃ and two alkanes, which it binds too weakly or not at all. In rev-vdW-DF2, 7 differences between them of over 0.2 eV (0.61 on average) were 25% off, and 100% had the right sign. So rev-vdW-DF2 missed our pass mark (0.2 eV and 25%, with differences under 50% off and 85% right in sign). Trends between faces are barely tested. No measured case had a halogen, a precursor or a large ligand, or was on Mo or a compound.", "In all 26 whole reactions that were checked against tabulated enthalpies (of metal halides, carbonyls and RuO₄), all four methods put the way from the gaseous precursor to the film too far uphill, by a mean 1.6 to 1.9 eV a molecule (47% to 57% of the mean size). Their spread doesn't show this error, and how it's shared among the steps is unknown.", "A random 75 early fragments were searched again, about three times as hard and from another seed. In rev-vdW-DF2 that found a state over 0.1 eV lower (3% of a mean formation energy) in 6 of them, by at most 0.8 eV. The larger ones among them had had about 50 to 65 starts on PET-MAD, where later ones have 112."], "first_starts_that_became_something_else_on_PET-MAD": {"Ir(cyclo[C(CH3)CCHCHCH])(cod)* + H*": 5, "Ir(cyclo[CCH2CH2CHCHCH2CH2CH])(MeCp)* + H*": 2, "Ir(cyclo[C(CH3)CHCCHCH])(cod)* + H*": 1}, "adsorption_energy_eV": {"reaction": "Ir(MeCp)(cod)(g) → Ir(MeCp)(cod)*", "rev-vdW-DF2": -4.37, "r²SCAN+rVV10": -5.07, "optB88-vdW": -4.25, "RPBE": -1.13, "range": "3.94 eV, 106% of their mean size (0.82 eV without RPBE)", "signs": "agree"}, "formation_energy_eV": {"reaction": "Ir(solid) + 14 CH4(g) → Ir(MeCp)(cod)* + 18.5 H2(g)", "rev-vdW-DF2": 10.42, "r²SCAN+rVV10": 11.52, "optB88-vdW": 10.53, "RPBE": 15.72, "range": "5.30 eV, 44% of their mean size (1.10 eV without RPBE)", "signs": "agree"}, "desorption": {"about": "Whole, by detailed balance with an ideal gas, assuming that every collision sticks with no barrier, on 15 sites a nm². It may react sooner. The adsorbate's atoms vibrate harmonically on a rigid slab, with imaginary modes and those under 50 cm⁻¹ raised to that, which understates the entropy of what is loosely bound.", "°C": [200, 300, 400], "rev-vdW-DF2_zero_point_change_on_adsorbing_eV": -0.12, "free_energy_of_adsorption_at_10_Pa_eV": {"rev-vdW-DF2": [-2.88, -2.55, -2.23], "r²SCAN+rVV10": [-3.58, -3.26, -2.93], "optB88-vdW": [-2.76, -2.43, -2.11], "RPBE": [0.36, 0.69, 1.01]}, "log10_rate_constant_per_s": {"rev-vdW-DF2": [-27.1, -18.9, -13.2], "r²SCAN+rVV10": [-34.6, -25.1, -18.4], "optB88-vdW": [-25.8, -17.8, -12.2], "RPBE": [7.4, 9.6, 11.1], "range": [42.0, 34.7, 29.5], "range_without_RPBE": [8.8, 7.3, 6.2]}}, "in_rev-vdW-DF2": {"bonded": "Ir to 4 Ir; C to 1 Ir (×6)", "bonds_to_the_slab_Å": {"Ir1–Ir(s)": [2.66, 2.67, 2.73, 2.88], "C6–Ir(s)": [2.18], "C9–Ir(s)": [2.13], "C11–Ir(s)": [2.15], "C13–Ir(s)": [2.22], "C17–Ir(s)": [2.11], "C25–Ir(s)": [2.15]}, "own_bonds_Å": {"C2–C6": 1.5, "Ir1–C7": 2.24, "C6–C7": 1.53, "C7–C9": 1.52, "C9–C11": 1.52, "C6–C13": 1.45, "C11–C13": 1.48, "Ir1–C15": 2.13, "C15–C17": 1.51, "C17–C19": 1.53, "C19–C22": 1.55, "C22–C25": 1.53, "Ir1–C27": 2.17, "C25–C27": 1.5, "C27–C29": 1.54, "C15–C32": 1.53, "C29–C32": 1.54}, "bader_charge_e": -0.22, "bader_charges_e": {"Ir1": 0.3, "C2": 0.01, "C6": -0.07, "C7": -0.1, "C9": -0.1, "C11": -0.1, "C13": -0.12, "C15": -0.07, "C17": -0.12, "C19": 0.04, "C22": 0.04, "C25": -0.11, "C27": -0.08, "C29": 0.04, "C32": 0.04}, "work_function_eV": {"clean": 5.53, "with_it": 4.54}, "d_band_centre_of_the_bonded_atoms_when_clean_eV": -2.08, "largest_move_of_a_slab_atom_Å": 0.16, "wavenumbers_cm-1": "51 70 93 111 124 137 148 154 182 212 222 227 242 258 265 310 332 346 368 396 411 441 442 505 530 563 564 594 615 626 677 714 741 777 784 796 805 820 841 848 889 893 898 914 937 948 961 969 982 986 993 1013 1014 1027 1043 1070 1101 1119 1134 1150 1167 1176 1186 1191 1203 1212 1238 1245 1256 1257 1285 1298 1312 1328 1329 1333 1343 1404 1412 1421 1422 1430 1453 2666 2821 2868 2880 2890 2897 2905 2909 2923 2935 2941 2961 2966 2971 2978 2991 2998 3011 3073", "poses_and_their_eV_above_it_on_the_structures_mesh": [["Ir to 4 Ir; C to 1 Ir (×6)", 0.0], ["Ir to 3 Ir; C to 1 Ir (×4)", 0.33], ["Ir to 5 Ir; C to 1 Ir (×3); H to 1 Ir", 0.54], ["Ir to 5 Ir; C to 1 Ir (×5)", 0.59]], "structure_Å": "Ir1 0.00 0.00 0.99; C2 3.41 1.26 2.75; H3 2.85 2.09 2.26; H4 3.01 1.17 3.77; H5 4.47 1.55 2.83; C6 3.25 -0.03 2.00; C7 1.88 -0.73 1.95; H8 1.56 -0.79 3.01; C9 2.24 -2.11 1.44; H10 1.52 -2.91 1.66; C11 3.68 -2.40 1.82; H12 3.88 -3.22 2.53; C13 4.27 -1.07 2.09; H14 5.20 -0.94 2.64; C15 -0.76 1.55 2.23; H16 -0.24 2.45 1.84; C17 -2.24 1.72 2.03; H18 -2.48 2.81 2.11; C19 -3.20 0.98 2.97; H20 -2.90 1.23 4.00; H21 -4.20 1.42 2.84; C22 -3.35 -0.56 2.84; H23 -4.25 -0.79 2.25; H24 -3.56 -0.95 3.86; C25 -2.20 -1.38 2.27; H26 -2.42 -2.46 2.43; C27 -0.80 -1.07 2.70; H28 -0.22 -2.01 2.72; C29 -0.60 -0.25 3.99; H30 0.23 -0.68 4.57; H31 -1.49 -0.35 4.63; C32 -0.31 1.22 3.65; H33 -0.78 1.92 4.37; H34 0.78 1.41 3.72; Ir(s) -0.48 1.63 -1.33; Ir(s) 0.05 -1.07 -1.44; Ir(s) 1.93 0.77 -0.70; Ir(s) -2.12 -1.48 0.12; Ir(s) 4.29 -0.11 0.09; Ir(s) 2.47 -1.96 -0.68; Ir(s) 4.84 -2.86 0.08; Ir(s) -2.74 1.20 0.05"}, "notes_on_the_results": {"doubts": ["It has a ring that lies on the slab, and holds its Ir by only one carbon, so it's well on the way to splitting."]}, "run_times": ["a search for a fragment's poses with the learned potential PET-MAD (154 atoms): 2,899 s on 16 vCPUs (Intel Xeon).", "relaxations with a learned potential, and not DFT (154 atoms): 44 s on one shared H100.", "rev-vdW-DF2 relaxation of a slab, 5 runs (120 to 154 atoms): 117 to 995 s each on 16 vCPUs (AMD EPYC).", "rev-vdW-DF2 single point on a slab, with a search for lower electronic states, 3 runs (120 to 154 atoms): 104 to 1,353 s each on 16 vCPUs (AMD EPYC, Intel Xeon).", "r²SCAN+rVV10 single point on a slab, with a search for lower electronic states, 2 runs (120 to 154 atoms): 283 to 311 s each on 16 vCPUs (AMD EPYC).", "optB88-vdW single point on a slab, with a search for lower electronic states, 2 runs (120 to 154 atoms): 120 to 213 s each on 16 vCPUs (AMD EPYC, Intel Xeon).", "RPBE single point on a slab, with a search for lower electronic states, 2 runs (120 to 154 atoms): 76 to 111 s each on 16 vCPUs (AMD EPYC, Intel Xeon).", "rev-vdW-DF2 force constants of an adsorbate by finite differences in the DFT code, 6 runs (154 atoms): 1,353 to 2,705 s each on 16 vCPUs (AMD EPYC, Intel Xeon)."]}